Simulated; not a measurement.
{"formula": "YZrFe8B2", "space_group": "P6/mmm", "property": "optical response and colour of a metal", "method": {"name": "r²SCAN", "program": "dft", "known_error": "In our tests on 21 metals, its reflectance near 633 nm missed the measured one by 4 percentage points in the median, but by 19 to 28 in copper, TiN and AuAl₂, and in an earlier test by 38 in VN."}, "notes": ["The spectrum is that of independent particles, without local fields or spin–orbit coupling. The free electrons' damping isn't calculated, but taken as 0.1 eV. The transitions between bands are smeared by 0.1 eV, and their lifetimes, which would smooth peaks and dips, are left out.", "A reflectance is a flat surface's at normal incidence, and the colour is that of its mirror reflection in daylight. They and ε are means over polarisations. The film is free-standing and has that mean ε, and the sunlight is AM1.5G. The sphere is far smaller than the wavelength, and a value for a range is a mean over photon energy.", "These are the figures of the magnetic order that is given, and can change much with that order. The plasma energy and colour can be far off if the moments are false.", "The lowest plasmon is taken as the first energy at which ε₁ rises through zero with an ε₂ under 2, or under 5 if that zero is sharp. The strongest peak of energy loss can lie far higher. Over 8 eV ε₁ often grazes zero, so the plasmon can be many eV wide, and another zero could have counted. Its energy hasn't been tested against measurement.", "The remaining notes are on the crystal's structure and ground state.", "r²SCAN puts the magnetic metals Cr, Fe and Co too low in energy beside many of their compounds, so one that has been made can seem unstable, most of all where that element is among its competing phases.", "r²SCAN can give a metal moments that are too large, or that the real one lacks, and can choose the wrong order."], "values": {"unscreened_plasma_energy_of_free_electrons_eV": 3.58, "least_unscreened_plasma_energy_over_polarisations_eV": 3.08, "polarisation_of_plasmon_and_onset": "along c", "lowest_plasmon_eV": 16.15, "interband_onset_eV": null, "reflectance_percent": {"450 nm": 54, "550 nm": 55, "633 nm": 58, "650 nm": 58}, "permittivity_at_633_nm": {"ε1": -0.74, "ε2": 25}, "interband_ε2": {"0.5 eV": 56, "0.75 eV": 52, "1 eV": 40, "1.25 eV": 36, "1.5 eV": 28, "2 eV": 25, "3 eV": 15, "5 eV": 6.7}, "plasmonic_quality_−ε1/ε2_at_633_nm": 0.03, "colour_CIELAB": {"L*": 80, "a*": 2, "b*": 2, "C*": 3}, "sunlight_absorbed_by_an_opaque_piece_percent": 40, "daylight_through_a_10_nm_film_percent": 21, "width_of_hyperbolic_range_eV": 0.0, "absorption_of_a_small_sphere_in_water_um2_per_um3": {"400 to 700 nm": 14, "700 to 1350 nm": 4.6}, "mean_interband_ε2_from_800_to_2500_nm": 42}, "structure": {"cell": {"a": 4.998, "c": 7.045}, "sites": [["Y", "1a", 0, 0, 0], ["Zr", "1b", 0, 0, 0.5], ["Fe", "2c", "1/3", "2/3", 0], ["Fe", "6i", 0.5, 0, 0.2865], ["B", "2d", "1/3", "2/3", 0.5]], "relaxed_in": "r²SCAN", "starting_structure": "a calculated one, made by putting other elements into a structure from the Materials Project or the Crystallography Open Database and relaxing it with the learned potential PET-OMat"}, "ground_state": {"method": "r²SCAN", "program": "dft", "energy_above_hull_meV_per_atom": 104, "magnetic_order": "ferrimagnetic"}, "notes_on_the_results": {"notes": ["The free electrons' plasma energy is 3.58 eV (3.1 across c and 4.4 along c). The plasmon is given for light polarised along c, where the crystal conducts best. That polarisation's ε₁ first rises through zero at 1.17 eV, but with an ε₂ of 30 that is too damped to count as a plasmon. The lowest zero that is sharp, or has little loss, is the plasmon at 16.15 eV.", "For light polarised along c, the ε₂ of the transitions between bands is already over 1 at 0.3 eV, the lowest energy that is looked at, so no onset is given. A clear window, in which it stays under 1 just above the plasmon, is looked for only where the plasmon lies under 5 eV.", "At 633 nm, by axis, ε is 1.9 + 27i across c and −5.9 + 22i along c. Depending on the polarisation, it reflects 57% across c and 61% along c, a contrast of 4 points.", "The absorption of a small sphere of it in water has no strong, clear peak between 0.5 and 5 eV, but rises to 74 μm² per μm³ by 5 eV. The sphere's plasmon needs ε₁ near −3.5 and a small ε₂.", "From 0.46 eV to 1.17 eV, ε₁ is negative for one polarisation and positive for another, and that is the widest of several such stretches. But to count as hyperbolic it has to be larger in size than ε₂ in both, and no such range is 0.05 eV wide. Within that stretch it comes nearest at 0.60 eV, where ε is 17 + 56i across c and −46 + 64i along c."]}, "run_times": {"this_property": ["r²SCAN single point with independent-particle optics (12 atoms, 800 k-points, 188 bands, k·p interpolation between the k-points, spin-polarised): 2.0 min on 16 vCPUs (Intel Xeon)."]}}